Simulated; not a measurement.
{"formula": "RbSn2Br5", "space_group": "I4/mcm", "property": "point defect", "of": {"defect": "Br vacancy", "site": ["Br", "16l", 0.1605, 0.6605, 0.364]}, "method": {"name": "HSE06 supercell at one k-point, with the atoms held where r²SCAN+rVV10 left them after a search in PBEsol, and corrected for its size", "program": "VASP 6.6.1, with our DFT code for the band gap and the permittivities, and pydefect 0.10.1 for the correction", "known_error": "Seven anion vacancies' levels were 0.5 eV from measured ones on average."}, "notes": ["The remaining notes are on the crystal's structure and ground state.", "The gap of a halide in r²SCAN+rVV10 is typically 25 to 35% too narrow, by our tests."], "caution": "Some of these results are doubtful; see the notes after them.", "structure": {"cell": {"a": 8.355, "c": 14.604}, "sites": [["Rb", "4a", 0, 0, 0.25], ["Sn", "8h", 0.1777, 0.6777, 0], ["Br", "4c", 0, 0, 0], ["Br", "16l", 0.1605, 0.6605, 0.364]], "relaxed_in": "r²SCAN+rVV10", "starting_structure": "a calculated one from the Materials Project"}, "values": {"host_band_gap_eV": 3.03, "stable_charges": null, "transition_levels": [{"charges": "+1/-1", "above_valence_band_eV": null, "below_conduction_band_eV": null}]}, "ground_state": {"method": "r²SCAN+rVV10", "program": "our DFT code", "energy_above_hull_meV_per_atom": 0, "magnetic_order": "none"}, "notes_on_the_results": {"notes": ["Charges from +1 to −1 were calculated, in a supercell of 64 atoms whose images lie 11.8 Å apart. There, at one mean-value k-point, away from Γ, VASP relaxed nine defect structures with PBEsol, and then, with r²SCAN+rVV10, the best at each charge that the defect held. A relaxation stops, often at its first step in the second functional, once it is predicted to gain under 4 meV more in the first or 8 meV in the second, and that gain is counted. One that runs out of steps may have up to 50 meV left. The size correction (after Kumagai and Oba) uses a static permittivity taken as 7 to 179 by axis. In our DFT code's perturbation theory with r²SCAN a polar vibration is too near zero in frequency to fix the permittivity, and that vibration is taken as real and very soft. Of two sites it is on the one that is lowest at a charge of +1, by 0.14 eV in PBEsol. Its other charges were started only there, and on another site its levels may differ.", "VASP then ran HSE06 on four of the defect's structures and on the perfect cell, with the atoms held. Those are the states that were stable in r²SCAN or might become so, and the hybrid hasn't tested any other charge. The valence-band top is the perfect cell's highest level, moved by r²SCAN's step from its k-point to the true top, and the gap of 3.0 eV is HSE06's by our DFT code. These values leave out spin–orbit coupling, which narrows the ground state's gap by 0.06 eV.", "As the Fermi level rises through the gap, the defect's charge seems to go from +1 to −1. (+1/−1) isn't settled: at a charge of 0, the study in r²SCAN, with self-interaction taken out, traps its electron, and the hybrid binds it less than that study does, and by under 0.6 eV if at all, on a structure from that study. Whatever that state's energy, the charges +1 and −1 cross 2.65 eV above the valence-band top and 0.38 eV below the conduction-band bottom, so the donor level is at least that deep. The charge of −1 may not be stable at all, since the state at a charge of 0 may lie lower.", "Counting from the valence-band top, the study from r²SCAN+rVV10's energies, in the same gap, has (+1/0) at 2.40 eV; (0/−1) unsettled at 2.71 eV. That study's energy at a charge of 0 isn't plain r²SCAN's, whose self-interaction tends to spread a carrier. The trapped electron's energy is taken from its orbital, as calculated in the same structure without that carrier.", "At a charge of +1, its nearest Sn (at first 2.76 Å away) moves about 0.6 Å outwards. At a charge of −1, its nearest Sn (at first 2.76 Å away) moves about 0.75 Å inwards.", "With self-interaction taken out, the study in r²SCAN traps an electron 0.63 eV from the conduction-band bottom, at a charge of 0. Methods can differ by half an eV or more on such a carrier, even on one structure.", "These further numbers aren't settled. A state at a charge of 0 isn't counted, since a carrier is bound less than in r²SCAN with its self-interaction taken out. If it is counted, then by HSE06's own states, at +1, 0 and −1, the metastable (+1/0) lies 0.22 eV below the conduction-band bottom.", "HSE06 often makes so wide a gap too narrow, by a few tenths of an eV or, in the widest, by over 2 eV, so levels may lie further from one edge or both than is given, and one just inside the true gap may be missed."]}, "run_times": {"this_property": ["Our DFT code, r²SCAN single point, 2 runs (16 atoms): 10 s (16 k-points) and 15 s (75 k-points) on 4 vCPUs (AMD EPYC).", "Our DFT code, r²SCAN single point with band energies (16 atoms, 16 k-points, bands at 38 k-points): 8 s on 16 vCPUs (AMD EPYC).", "Our DFT code, r²SCAN single point with band energies, 4 runs (16 atoms, 16 k-points): from 12 s to 17 s (both of those: bands at 15 k-points) on 4 vCPUs (AMD EPYC), summing to 58 s.", "Our DFT code, HSE06 single point with band energies (16 atoms, 16 k-points, bands at 2 k-points): 84 s on 16 vCPUs (AMD EPYC).", "Our DFT code, r²SCAN single point with band energies (16 atoms, 75 k-points, bands at 4 k-points): 13 s on 4 vCPUs (AMD EPYC).", "Our DFT code, r²SCAN DFPT Γ-point phonons, permittivity and Born charges with their ground state (16 atoms, 32 k-points, further k-points of its own for the field's response): 45 s on 16 vCPUs (Intel Xeon).", "pydefect, finite-size charge corrections, 17 runs: 2 to 6 s each on 4 vCPUs (AMD EPYC), summing to 63 s.", "Its runs, timed or not, include those on the perfect crystal, and the semilocal search for the defect's structures."]}}